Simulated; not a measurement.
{"formula": "Sr2ZnWO6", "space_group": "P2_1/c", "property": "point defect", "of": {"defect": "Zn on Sr's site"}, "method": {"name": "r²SCAN supercell at one k-point, searched from several starting structures in PBEsol, corrected for its size, and set against HSE06's band edges", "program": "VASP 6.6.1, with our DFT code for the band edges and the permittivity, and pydefect 0.10.1 for the correction"}, "notes": ["Charges from +2 to −2 were calculated, in a supercell of 80 atoms whose images lie 11.2 Å apart. There, at one mean-value k-point, away from Γ, VASP relaxed 18 defect structures with PBEsol, and then, with r²SCAN, the best at each charge that the defect held. A relaxation stops, often at its first step in the second functional, once it is predicted to gain under 4 meV more in the first or 8 meV in the second, and that gain is counted. One that runs out of steps may have up to 50 meV left. The size correction (after Kumagai and Oba) uses a static permittivity of 25 to 32 by axis.", "O₂ is taken as no richer than at 1000 K and 1 bar, and all else is at 0 K.", "The remaining notes are on the crystal's structure and ground state.", "In a wide-gap oxide of Ti, V, Nb, Ta, Mo or W, the gap in r²SCAN is typically 0 to 15% below the measured edge of absorption, by our tests.", "With spin–orbit coupling a gap in r²SCAN is usually too narrow, so it needn't be nearer the real one than the gap without."], "caution": "Some of these results are doubtful; see the notes after them.", "values": {"host_band_gap_eV": 4.58, "stable_charges": [2, 0], "further_charges_may_be_stable": true, "transition_levels": [{"charges": "+2/0", "above_valence_band_eV": 0.65, "below_conduction_band_eV": 3.93}], "formation_energy_with_fermi_level_at_valence_band_top_eV": {"+2": 0.47, "0": 1.76}, "formation_energy_with_fermi_level_in_mid_gap_eV": 1.76, "growth_for_these_energies": {"favours_the_defect": "most", "chemical_potentials_from_elements_at_0_K_eV": {"Zn": 0.0, "Sr": -3.2}, "in_equilibrium_with": ["solid ZnO from the Materials Project", "solid SrWO₄ from the Materials Project"]}, "opposite_growth": {"chemical_potentials_from_elements_at_0_K_eV": {"Zn": -2.17, "Sr": -5.02}, "in_equilibrium_with": ["solid Sr₃WO₆ from the Materials Project"], "adds_to_formation_energy_eV": 0.35}}, "structure": {"cell": {"a": 5.627, "b": 5.607, "c": 9.713, "beta": 125.35}, "sites": [["Sr", "4e", 0.2524, 0.017, 0.7495], ["Zn", "2a", 0, 0, 0], ["W", "2d", 0.5, 0, 0.5], ["O", "4e", 0.2077, 0.0063, 0.2609], ["O", "4e", 0.2666, 0.7173, 0.0273], ["O", "4e", 0.3125, 0.2373, 0.0279]], "relaxed_in": "r²SCAN", "starting_structure": "a measured one from the Crystallography Open Database"}, "ground_state": {"method": "r²SCAN", "program": "our DFT code", "energy_above_hull_meV_per_atom": 0, "magnetic_order": "none"}, "notes_on_the_results": {"notes": ["The perfect crystal gains by a distortion that a defect or a carrier set off in another calculation, so it is probably unstable at 0 K, and these numbers are for the undistorted form.", "Aligned by the mean electrostatic potential, HSE06's valence-band top lies 0.88 eV below r²SCAN's, and its conduction-band bottom 0.37 eV above r²SCAN's, whose gap is 3.32 eV with the supercell's settings. These values leave out spin–orbit coupling, which narrows the ground state's gap by 0.10 eV. Unless it is said below, a deep level stays put while those edges move, so its depth changes by that edge's shift.", "The level (+2/0) takes more than one electron at once, but there the charge +1 lies 0.05 eV higher with its hole self-trapped (and its self-interaction taken out), so near that a negative U isn't shown.", "At a charge of 0, it has 4 O at 2.00 to 2.14 Å, where Sr had 9 O at 2.54 to 2.95 Å (of which 5 O are now 3.23 to 3.60 Å away), and lies 0.9 Å off the site. At a charge of −1, with one unpaired electron and 72% of the atoms' spin on one W, it has 4 O at 2.00 to 2.14 Å, where Sr had 9 O at 2.54 to 2.95 Å (of which 5 O are now 3.26 to 3.57 Å away), and lies 0.8 Å off the site. At a charge of +2, it has 7 O at 1.98 to 2.95 Å, where Sr had 9 O at 2.54 to 2.95 Å (of which 2 O are now 3.17 to 3.24 Å away), and lies 0.5 Å off the site, and one O atom has moved 1.4 Å towards the defect's site, and two O have formed a bond of 1.50 Å.", "At a charge of −2 it or the atoms near it can rearrange, but the best such structure that was found misses being stable by 0.09 eV where it comes nearest: it has 7 O at 2.46 to 3.00 Å, where Sr had 9 O at 2.54 to 2.95 Å (of which 2 O are now 3.01 to 3.05 Å away).", "The following capture's numbers are only for information, and aren't settled, since one of its two states is never stable. At a charge of +1 the defect can capture an electron from the conduction-band bottom, which frees 3.98 eV. The atoms then move, by 3.6 amu^½ Å in mass-weighted distance, and give 1.40 eV to phonons, so the emission peaks at 2.58 eV. Of that relaxation, 0.35 eV is the correction for the cell's size, mostly for the ions' polarisation beyond it. The motion and its forces are only those within the cell. By the forces that set off that motion, the phonons' mean energy is 52 meV, and so the Huang–Rhys factor is 27. That makes the band 0.63 eV wide at half its height in the cold, and 0.73 eV at 300 K. The two states' parabolas cross 1.2 eV up, which is the classical barrier to capture without light. Any error in HSE06's gap passes into these energies. This capture is at the level (+1/0), 0.60 eV above the valence-band top and 3.98 eV below the conduction-band bottom. That isn't among the levels above, since the state at a charge of +1 misses being stable by 0.05 eV where it comes nearest. In that state the hole traps itself. It is shared by two O, which close from 2.64 to 2.29 Å and hold 52% and 32% of its orbital.", "At a charge of −1, but for the move of the conduction-band bottom to HSE06's, electrons are bound hardly more deeply than in the perfect crystal, if at all, and may lie on the host. So that charge isn't counted. Whether a charge more negative than 0 is stable isn't known, since that turns on an energy that this method can't give.", "These numbers aren't settled, and are only for information. With the Fermi level at the valence-band top, the formation energy came out at 5.87 eV at a charge of −1 and 10.54 eV at −2. Counted from the valence-band top, the runs put the level (0/−1) at 4.11 eV.", "With the Fermi level at the valence-band top, the formation energy is 1.16 eV at a charge of +1. By these runs that charge is never stable.", "The level (+2/0) lies inside r²SCAN's own valence band, and would leave the gap if it moved with that edge to HSE06's. By this method, but for the move of the valence-band top to HSE06's, the last hole at a charge of +2 is bound hardly more deeply, if at all, than one that traps itself in the perfect crystal, which gains 0.48 eV with its self-interaction avoided. So it may belong or pass to the host, and that charge may not be stable. An electron that might trap itself beside it wasn't sought. This Zn has no valence electron left to give once the defect's charge is 0, so at +2 the further holes are on the host's atoms. Only the nearest neighbours are listed, so longer bonds may be left out. In such a compound of W, HSE06's gap may be too wide as well as too narrow, and the levels' depths err with it. The edges' error also passes into the formation energies of charged states, and of those with a shallow or localised carrier."], "on_the_method": {"known_error": "This sort of defect wasn't checked systematically, but donors' levels deeper than 0.1 eV were 0.4 eV from measured ones on average, and anion vacancies' 0.6 eV; formation energies were 0.5 eV off for Schottky and Frenkel pairs, nearly all in halides, and a like calculation of neutral oxygen vacancies was 0.8 eV off."}}, "run_times": {"this_property": ["Our DFT code, r²SCAN single point (20 atoms, 36 k-points): 8 s on 4 vCPUs (AMD EPYC 9R45).", "Our DFT code, HSE06 single point with band energies (20 atoms, 24 k-points, bands at 6 k-points): 1.9 min on 16 vCPUs (AMD EPYC).", "Our DFT code, r²SCAN single point with band energies (20 atoms, 80 k-points, bands at 4 k-points): 14 s on 4 vCPUs (AMD EPYC).", "Our DFT code, r²SCAN DFPT Γ-point phonons, permittivity and Born charges with their ground state (20 atoms, 36 k-points, further k-points of its own for the field's response): 29 s on 16 vCPUs (AMD EPYC).", "pydefect, finite-size charge corrections, 24 runs: 2 to 5 s each on 4 vCPUs, summing to 57 s.", "Its runs, timed or not, include those on the perfect crystal, and any on an element, but not those behind its hull of competing phases."]}}